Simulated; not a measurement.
{"formula": "Cu(C4H4N2)(SCN)", "space_group": "P2_1", "property": "point defect", "of": {"defect": "C vacancy", "site": ["C", "2a", 0.1078, 0.8489, 0.5483]}, "method": {"name": "HSE06 supercell at one k-point, with the atoms held where r²SCAN+rVV10 left them after a search in PBEsol, and corrected for its size", "program": "VASP 6.6.1, with our DFT code for the band gap and the permittivities, and pydefect 0.10.1 for the correction"}, "notes": ["VASP then ran HSE06 on one of the defect's structures and on the perfect cell, with the atoms held. Those are the states that were stable in r²SCAN or might become so, and the hybrid hasn't tested any other charge. The valence-band top is the perfect cell's highest level, moved by r²SCAN's step from its k-point to the true top, and the gap of 2.5 eV is HSE06's by our DFT code.", "Only the nearest neighbours are listed, so longer bonds may be left out.", "The remaining notes are on the crystal's structure and ground state.", "r²SCAN+rVV10 puts Cu's and Ag's filled d levels too high, so such a compound's gap is typically 0.6 to 1.1 eV too narrow, and can close."], "caution": "Some of these results are doubtful; see the notes after them.", "structure": {"cell": {"a": 3.695, "b": 10.457, "c": 8.198, "beta": 98.17}, "sites": [["Cu", "2a", 0.2016, 0, 0.0967], ["C", "2a", 0.1078, 0.8489, 0.5483], ["C", "2a", 0.194, 0.7192, 0.5462], ["C", "2a", 0.2881, 0.2895, 0.0848], ["C", "2a", 0.3052, 0.6728, 0.404], ["C", "2a", 0.3201, 0.7581, 0.2753], ["N", "2a", 0.1264, 0.928, 0.4229], ["N", "2a", 0.2335, 0.8818, 0.2854], ["N", "2a", 0.2443, 0.1789, 0.097], ["H", "2a", 0.019, 0.893, 0.6557], ["H", "2a", 0.1707, 0.6583, 0.6508], ["H", "2a", 0.3812, 0.5738, 0.3914], ["H", "2a", 0.403, 0.7285, 0.1595], ["S", "2a", 0.3452, 0.4447, 0.0697]], "relaxed_in": "r²SCAN+rVV10", "starting_structure": "a measured one from the Crystallography Open Database"}, "values": {"host_band_gap_eV": 2.5, "stable_charges": [0], "transition_levels": []}, "ground_state": {"method": "r²SCAN+rVV10", "program": "our DFT code", "energy_above_hull_meV_per_atom": 309, "magnetic_order": "none"}, "notes_on_the_results": {"notes": ["Charges from +2 to −2 were calculated, in a supercell of 84 atoms whose images lie 9.5 Å apart. There, at one mean-value k-point, away from Γ, VASP relaxed 16 defect structures with PBEsol, and then, with r²SCAN+rVV10, the best at each charge that the defect held. A relaxation stops, often at its first step in the second functional, once it is predicted to gain under 4 meV more in the first or 8 meV in the second, and that gain is counted. One that runs out of steps may have up to 50 meV left. The size correction (after Kumagai and Oba) uses a static permittivity of 4.2 to 5.2 by axis. Of two sites it is on the one that is lowest at a charge of 0, by 0.30 eV in PBEsol. Its other charges were started only there, and on another site its levels may differ. Of the five sites that C has, only three were calculated.", "The defect is neutral at every Fermi level, with no level found in the gap. No positive state was found to be stable in the gap. No negative state was found to be stable in the gap.", "Counting from the valence-band top, the study from r²SCAN+rVV10's energies, in the same gap, has no level in the gap.", "At a charge of 0, one H atom nearby moves 2.2 Å, into the empty site, and then has 1 N at 1.01 Å, while 2 other H atoms move 1.1 to 1.9 Å towards the site, and 3 atoms have between them formed 1 H–N bond of 1.01 Å and 1 C–N bond of 1.35 Å.", "At a charge of −2 at least one starting structure didn't settle, or rearranged the whole cell, and is left out. It didn't settle on every site, so a lower one may have been missed.", "HSE06 often makes so wide a gap too narrow, by a few tenths of an eV or, in the widest, by over 2 eV, so levels may lie further from one edge or both than is given, and one just inside the true gap may be missed.", "The remaining notes are on the crystal's structure and ground state.", "Its volume ends 7% smaller than in the measured structure from which it began. The calculation leaves out thermal and zero-point expansion."], "on_the_method": {"known_error": "This sort of defect wasn't checked systematically, but donors' levels deeper than 0.1 eV were 0.3 eV from measured ones on average, and anion vacancies' 0.5 eV."}}, "run_times": {"this_property": ["Our DFT code, r²SCAN single point (28 atoms, 36 k-points): 20 s on 4 vCPUs (AMD EPYC).", "Our DFT code, r²SCAN single point (28 atoms, 120 k-points): 16 s on 16 vCPUs (AMD EPYC).", "Our DFT code, r²SCAN single point with band energies, 2 runs (28 atoms, 36 k-points): 10 s (bands at 24 k-points) and 17 s (bands at 98 k-points) on 16 vCPUs (AMD EPYC).", "Our DFT code, r²SCAN single point with band energies (28 atoms, 36 k-points, bands at 10 k-points): 22 s on 4 vCPUs (AMD EPYC).", "Our DFT code, HSE06 single point with band energies (28 atoms, 56 k-points, bands at 3 k-points): 4.8 min on 16 vCPUs (AMD EPYC).", "Our DFT code, r²SCAN single point with band energies (28 atoms, 72 k-points, bands at 4 k-points): 9 s on 16 vCPUs (AMD EPYC).", "Our DFT code, r²SCAN DFPT Γ-point phonons, permittivity and Born charges with their ground state (28 atoms, 72 k-points, further k-points of its own for the field's response): 1.8 min on 16 vCPUs (AMD EPYC).", "pydefect, finite-size charge corrections, 17 runs: 2 to 3 s each on 4 vCPUs, summing to 42 s.", "Its runs, timed or not, include those on the perfect crystal, and the semilocal search for the defect's structures."]}}